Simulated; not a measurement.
{"formula": "Nb3Si1.5B0.5", "space_group": "P4/mbm", "property": "random alloy", "of": {"alloy": "Nb3(Si1-xBx)2", "x": 0.25}, "method": {"name": "r²SCAN on a special quasirandom cell of 60 atoms, at 0 K and without the entropy of mixing", "program": "The DFT code, and icet 4.0 for the arrangement", "known_error": "We have no test on such alloys, and in our tests on eight alloys of two metals, the mixing energy missed the measured or fitted one by 17 meV per atom on average, and by 48 in Cu–Au."}, "notes": ["Neither end member was found to have moments, and the cell was calculated without spin.", "The distances are means over each shared site's 9 nearest atoms."], "values": {"mixing_energy_meV_per_atom": 33.6, "interaction_parameter_eV_per_shared_site": 0.449, "formation_energy_eV_per_atom": -0.673, "density_g_per_cm3": 7.17, "volume_Å3_per_atom": 15.11, "volume_above_vegards_law_percent": 0.5, "mean_nearest_neighbour_distances_Å": {"Nb–Si": 2.64, "Nb–B": 2.56, "Si–Si": 2.37, "Si–B": 2.2, "B–B": 2.08}}, "structure": {"cell": {"a": 6.614, "c": 3.454}, "sites": [["Nb", "2a", 0, 0, 0], ["Nb", "4h", 0.174, 0.674, 0.5], [{"Si": 0.75, "B": 0.25}, "4g", 0.3775, 0.8775, 0]], "relaxed_in": "r²SCAN", "starting_structure": "one between the relaxed Nb3Si2 and Nb3B2, both begun in the structure of Nb3Si2, which is a calculated one from the Materials Project"}, "ground_state": {"method": "r²SCAN", "program": "dft", "energy_above_hull_meV_per_atom": 88}, "notes_on_the_results": {"notes": ["Among measured and predicted phases the hull is of Nb5Si3 (I4/mcm) and NbB (Cmcm), and lies 54 meV per atom below the end members in this structure, from which the mixing energy is taken.", "The mixing energy takes the end members on the cell's own k-points, and would be 33.7 meV per atom with them on their usual meshes. In our tests on small cells of metals, the k-points left errors of up to 4 meV per atom in the mixing energy.", "The structure is the supercell's average, in Nb3Si2's symmetry, and the atoms lie up to 0.14 Å from its sites. A learned potential took the relaxation's first steps, and DFT finished it.", "The formation energy is relative to bcc Nb, α-rhombohedral B and diamond Si."]}, "run_times": {"this_property": ["r²SCAN single point, 9 runs: from 6 s (10 atoms, 192 k-points, light settings) to 21 s (20 atoms, 96 k-points, spin-polarised, light settings) on 4 vCPUs (AMD EPYC), summing to 1.9 min.", "r²SCAN single point, 2 runs (20 atoms, 96 k-points, spin-polarised, light settings): 9 to 11 s each on 16 vCPUs (AMD EPYC).", "r²SCAN relaxation (10 atoms, 224 k-points, 6 steps): 16 s on 4 vCPUs (AMD EPYC).", "r²SCAN single point with band energies (10 atoms, 256 k-points, bands at 158 k-points): 9 s on 16 vCPUs (AMD EPYC).", "The learned potential PET-MAD, first guess at the structure, which DFT may not use (10 atoms): 9 s on 4 vCPUs (AMD EPYC).", "r²SCAN single point, 12 runs: from 6 s (10 atoms, 252 k-points, light settings) to 22 s (20 atoms, 128 k-points, spin-polarised, light settings) on 4 vCPUs (AMD EPYC), summing to 2.1 min.", "r²SCAN single point, 5 runs: from 10 s (20 atoms, 160 k-points, spin-polarised, light settings) to 2.4 min (60 atoms, 120 k-points) on 16 vCPUs (AMD EPYC), summing to 3.5 min.", "r²SCAN relaxation, 2 runs (10 atoms): 9 s (300 k-points, 5 steps) and 10 s (108 k-points, 7 steps) on 4 vCPUs (AMD EPYC).", "r²SCAN relaxation (60 atoms, 48 k-points, 6 steps): 2.6 min on 16 vCPUs (AMD EPYC).", "r²SCAN single point with band energies (10 atoms, 350 k-points, bands at 183 k-points): 7 s on 16 vCPUs (AMD EPYC).", "The learned potential PET-MAD, relaxations of the shaken end members, with the choice of their supercell (60 atoms): 23 s on 4 vCPUs (Intel Xeon).", "icet and the learned potential PET-MAD, search for a special quasirandom structure, and its relaxation to start DFT from (60 atoms): 32 s on 4 vCPUs (Intel Xeon).", "Together these used 2.2 vCPU-hours.", "Its runs, timed or not, include those on its pure end members."]}}